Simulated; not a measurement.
{"guest": "Mo", "face": "NbSi₂(10-12)", "about": "Mo in place of Si, from the face inwards. That bears on whether it gathers at the face of a growing film of NbSi2, or is buried in it. The face was cut from the crystal with a = 4.81, c = 6.61 Å, with Si outermost.", "method": "Plane-wave PAW DFT in VASP 6.6.1, with its usual datasets at 450 eV. rev-vdW-DF2 made the structures, from the proposals of the learned potential PET-MAD. RPBE, BEEF-vdW and r²SCAN+rVV10 are single points on those, with all lengths scaled to each one's own lattice. The face is an ideal one, in a small cell with no other defect, and energies are electronic unless they say otherwise. The slab is Nb24Si52, 10.2 Å thick with its lowest 24 atoms held, in a cell of 1.02 nm² by 23.9 Å. Its k-mesh is 2×2 shifted for structures and 4×3 shifted for energies, which are extrapolated from a Gaussian smearing of 0.2 eV, and have a dipole correction. The slab's runs have no spin, and each state was tested for a magnet from one start in rev-vdW-DF2. As the clean slab relaxed, an atom moved by 0.39 Å from the ideal cut. Against rev-vdW-DF2's, lengths are +0.5% in RPBE, +0.0% in BEEF-vdW, -0.4% in r²SCAN+rVV10. The guest is counted from solid Mo, and the atom that it replaces from solid Si, which needn't be in equilibrium with this compound.", "search": "One Si atom was replaced in each of 4 of its planes. At each site, PET-MAD relaxed 32 starts up to 1.5 Å off the site, and DFT the lowest one or two that stayed within 2.4 Å of it and left the other atoms on theirs. Any structure in which whole planes of the film had slid was set aside, even if lower, since these values are for the unfaulted film. The guest may be lower between the atoms, on top of the face, or where a neighbour has filled the site, none of which is sought here, and nor is any barrier.", "known_errors": ["Our check against measurements, mostly quoted ones, had only lone atoms in pure metals, with no halogen and only two on a lattice site. It added the interstitials' zero-point energies. For the deepest H's energy against the enthalpy of solution in the bulk, in 14 cases (H), rev-vdW-DF2 was off by a mean 0.11 eV (24% of their mean size), and by 21% in the changes between them, which met our mark. The first figure is 42% in RPBE, 52% in BEEF-vdW and 23% in r²SCAN+rVV10. For the face's state against the deepest, beside the enthalpy of segregation, in 15 cases (C, S, Si and H), rev-vdW-DF2 was off by a mean 0.29 eV (23% of their mean size), and by 56% in the changes between them, which missed our mark. The first figure is 25% in RPBE, 25% in BEEF-vdW and 30% in r²SCAN+rVV10. Those on a lattice site were off by 0.70 eV (50%) and 0.75 eV (79%), against measurements that we had marked beforehand as weak.", "In random samples, the differences between a case's states and tops moved by a mean 0.01 eV (1% of their mean size) and at most 0.10 eV, in 174 cases, with two more k-points each way in rev-vdW-DF2. Lone atoms' formation energies then moved by a mean 0.01 eV (1% of their mean size) and at most 0.14 eV, in 171 cases. The Bader charges' grid wasn't tested.", "Our DFT code, a second code with its own datasets, differed on the energies between states and tops by a mean 0.02 eV (1% of their mean size) and at most 0.14 eV, in 122 cases, and in r²SCAN+rVV10 by a mean 0.02 eV (1% of their mean size) and at most 0.15 eV, in 122 cases. It didn't repeat the formation energies.", "On lattice sites, a larger slab moved those differences in rev-vdW-DF2 by a mean 0.11 eV (13% of their mean size) and at most 0.53 eV, in 18 cases, and the formation energies by a mean 0.09 eV (5% of their mean size) and at most 0.59 eV, in 20 cases.", "Between the atoms, a larger slab moved those differences in rev-vdW-DF2 by a mean 0.08 eV (4% of their mean size) and at most 0.37 eV, in 9 cases, and the formation energies by a mean 0.05 eV (4% of their mean size) and at most 0.20 eV, in 9 cases.", "With three times the starts, on the same potential, 1 of 119 states and 1 of 15 tops were new or over 0.05 eV lower."], "sites": [{"site_under_the_outermost_atoms_Å": 0.0, "the_guest_lies": "beside or over the vacancy, rather than in it", "formation_energy_eV": {"rev-vdW-DF2": 2.42, "RPBE": 2.28, "BEEF-vdW": 2.29, "r²SCAN+rVV10": 2.58, "range": "0.30 eV, 13% of their mean size", "signs": "agree"}, "energy_over_that_at_4.1_Å_eV": {"rev-vdW-DF2": 0.21, "RPBE": 0.13, "BEEF-vdW": 0.1, "r²SCAN+rVV10": 0.26, "range": "0.16 eV, 91% of their mean size", "signs": "agree"}, "in_rev-vdW-DF2": {"move_off_the_site_Å": 0.91, "height_over_the_clean_face's_outermost_atoms_Å": 0.2, "nearest_neighbours_Å": {"Si": [2.44, 2.47], "Nb": [2.49, 2.71]}, "bader_charge_e": -0.16, "largest_move_of_a_film_atom_Å": 0.24, "it_and_its_neighbours_Å": "Mo 0.00 0.00 0.20; Si -0.73 -0.19 -2.12; Si -0.73 -2.33 -0.20; Nb 1.65 -1.20 -1.23; Nb -1.94 1.63 -0.76"}}, {"site_under_the_outermost_atoms_Å": 0.4, "the_guest_lies": "in the site", "formation_energy_eV": {"rev-vdW-DF2": 2.27, "RPBE": 2.07, "BEEF-vdW": 2.02, "r²SCAN+rVV10": 2.22, "range": "0.25 eV, 12% of their mean size", "signs": "agree"}, "energy_over_that_at_4.1_Å_eV": {"rev-vdW-DF2": 0.06, "RPBE": -0.08, "BEEF-vdW": -0.17, "r²SCAN+rVV10": -0.09, "range": "0.23 eV, of values near zero", "signs": "differ"}, "in_rev-vdW-DF2": {"move_off_the_site_Å": 0.53, "height_over_the_clean_face's_outermost_atoms_Å": -0.11, "nearest_neighbours_Å": {"Si": [2.5, 2.68, 2.75, 2.81], "Nb": [2.62, 2.73, 3.08]}, "bader_charge_e": -0.03, "largest_move_of_a_film_atom_Å": 1.06, "it_and_its_neighbours_Å": "Mo 0.00 0.00 -0.11; Si -0.12 1.58 -2.04; Nb 2.32 0.52 -1.22; Si 1.10 -2.44 -0.30; Nb -2.44 0.56 -1.20; Si 1.11 2.51 0.09; Si 0.95 -1.26 -2.43; Nb -1.34 -2.36 -1.56"}}, {"site_under_the_outermost_atoms_Å": 1.9, "the_guest_lies": "in the site", "formation_energy_eV": {"rev-vdW-DF2": 1.8, "RPBE": 1.72, "BEEF-vdW": 1.72, "r²SCAN+rVV10": 1.8, "range": "0.08 eV, 5% of their mean size", "signs": "agree"}, "energy_over_that_at_4.1_Å_eV": {"rev-vdW-DF2": -0.42, "RPBE": -0.43, "BEEF-vdW": -0.47, "r²SCAN+rVV10": -0.52, "range": "0.10 eV, 22% of their mean size", "signs": "agree"}, "in_rev-vdW-DF2": {"move_off_the_site_Å": 0.21, "height_over_the_clean_face's_outermost_atoms_Å": -1.84, "nearest_neighbours_Å": {"Nb": [2.52, 2.73, 2.76, 2.82, 2.82], "Si": [2.58, 2.65, 2.71, 2.77, 2.79]}, "bader_charge_e": 0.0, "largest_move_of_a_film_atom_Å": 0.74, "it_and_its_neighbours_Å": "Mo 0.00 0.00 -1.84; Nb -1.22 1.84 -0.63; Si 1.25 0.97 0.19; Si 0.01 -2.22 -0.39; Si -1.14 -2.01 -3.26; Nb -2.38 -1.17 -1.19; Nb 2.40 -1.14 -1.11; Si 2.36 0.99 -2.89; Si -2.39 1.00 -2.86; Nb -0.03 2.08 -3.74; Nb 1.20 -0.97 -4.20"}}, {"site_under_the_outermost_atoms_Å": 4.1, "the_guest_lies": "in the site", "formation_energy_eV": {"rev-vdW-DF2": 2.21, "RPBE": 2.15, "BEEF-vdW": 2.19, "r²SCAN+rVV10": 2.31, "range": "0.16 eV, 7% of their mean size", "signs": "agree"}, "in_rev-vdW-DF2": {"move_off_the_site_Å": 0.25, "height_over_the_clean_face's_outermost_atoms_Å": -3.93, "nearest_neighbours_Å": {"Si": [2.59, 2.66, 2.71, 2.76, 2.81, 3.12], "Nb": [2.6, 2.7, 2.77, 2.79, 2.89]}, "bader_charge_e": 0.03, "largest_move_of_a_film_atom_Å": 0.22, "it_and_its_neighbours_Å": "Mo 0.00 0.00 -3.93; Si 0.12 2.48 -3.21; Nb 0.07 0.32 -1.35; Si 0.00 -2.18 -2.39; Nb -2.36 -1.11 -3.26; Si 1.26 -1.83 -5.48; Si -2.34 1.04 -4.96; Nb 2.45 -1.11 -3.28; Nb -1.13 -0.86 -6.33; Si 2.39 1.05 -4.96; Nb 0.08 2.17 -5.84; Si -2.28 1.37 -2.31"}}], "run_times": ["rev-vdW-DF2 single points on a crystal at several volumes in VASP, 3 runs (1 to 9 atoms): 353 to 774 s each on 16 vCPUs (AMD EPYC).", "RPBE single points on a crystal at several volumes in VASP, 3 runs (1 to 9 atoms): 23 to 153 s each on 16 vCPUs (AMD EPYC).", "BEEF-vdW single points on a crystal at several volumes in VASP, 3 runs (1 to 9 atoms): 395 to 795 s each on 16 vCPUs (AMD EPYC).", "r²SCAN+rVV10 single points on a crystal at several volumes in VASP, 3 runs (1 to 9 atoms): 94 to 637 s each on 16 vCPUs (AMD EPYC).", "a search with the learned potential PET-MAD, 5 runs (76 atoms): 61 to 106 s each on 16 vCPUs (AMD EPYC, Intel Xeon).", "rev-vdW-DF2 relaxation of a slab in VASP, with the learned potential PET-MAD choosing the steps, 8 runs (76 atoms): 762 to 1,766 s each on 16 vCPUs (AMD EPYC, Intel Xeon).", "rev-vdW-DF2 single point on a slab in VASP, with Bader's charges by critic2, 6 runs (76 atoms): 541 to 1,150 s each on 16 vCPUs (AMD EPYC, Intel Xeon).", "RPBE, BEEF-vdW and r²SCAN+rVV10 single points on a slab in VASP, 5 runs (76 atoms): 3,497 to 5,394 s each on 16 vCPUs (AMD EPYC, Intel Xeon).", "rev-vdW-DF2 test for spin in VASP, 5 runs (76 atoms): 903 to 4,582 s each on 16 vCPUs (AMD EPYC)."]}